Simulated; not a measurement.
{"property": "how strain changes a hop's barrier", "host": "β-Ga2O3", "formula": "Ga2O3", "defect": "F on a site of O paired with a vacancy of O", "symbol": "F_O–v_O", "method": "Plane-wave PAW DFT, in a supercell of 170 sites with one k-point away from Γ, Gaussian smearing of 0.01 eV and no symmetry, at 0 K and without vibrations, dispersion or spin–orbit coupling. The starts are the lowest form and the highest saddle of the lowest path for long-range travel that a search with elastic bands had found in r²SCAN, without strain and with an older build. That path keeps the vacancy within 4.5 Å of the guest. r²SCAN relaxed the atoms to 0.005 eV/Å without strain, and to 0.01 at each strain of the series. The saddle, to twice those forces, came from a minimum-mode search that tested its curvature and order once but not its ends, and was mostly followed by relaxations across that mode and our own Newton steps along it. HSE06 and PBEsol each moved the atoms again, without strain. Each method has its own lattice and elastic constants, and its cutoff's middle is 570 eV in r²SCAN, 510 eV in HSE06 and 510 eV in PBEsol. Each relaxed cell was searched for lower electronic states. A strained one starts from the unstrained structure and magnetic order, so another form may come lower under strain. Dipoles come from the stress less the perfect supercell's, averaged over the defect's own symmetry. Charged formation energies have Kumagai and Oba's correction, with r²SCAN's static permittivity and its slope in the strain. Their dipoles take the band edge's own slope, in place of the program's estimated offset. A barrier is a plain difference of energies.", "known_error": "This kind missed its check against measurements. The main methods missed five measured migration volumes, all small, by 93% of their mean size on average. Only one was in a host with a gap, germanium, where r²SCAN has the right sign but over twice the size. No saddle's anisotropy was checked. A migration volume can depend on the supercell's size, mostly in oxides and Ge. In r²SCAN a larger supercell changed 13 of 77 migration volumes by over 10% and 0.5 Å³, with a median of 19% among those. Ten of them were among the 32 in oxides, and two among the five in Ge.", "definitions": "Strain and stress are positive in tension. The conventional cell's a lies along x and its b in the plane of x and y, and tensors are listed as xx, yy, zz, yz, xz and xy. The elastic dipole is minus the formation energy's slope in the strain, with the atoms' chemical potentials fixed. The relaxation volume is that energy's slope in the pressure, where 1 Å³ is 6.24 meV/GPa. It's the crystal's change of volume at a fixed number of sites. An atom's listed neighbours are only its nearest, and may leave out bonds that are over about a tenth longer. So these volumes and the series leave out the new site that a vacancy's atom may take elsewhere, which its formation volume and enthalpy would include. A charged defect's values depend on where its electrons go, and have the Fermi level tied to the valence band's top unless they name the conduction band. Where a strain splits either edge, dipoles and slopes take its mean. The barrier is the saddle's energy over the lowest form's, which needn't lie beside it, and leaves out the defect's formation. The migration dipole is the saddle's less the mean over the lowest form's orientations, and a positive migration volume means that pressure raises the barrier. Under biaxial strain the crystal is a film on the named plane with a free face, and under uniaxial stress a bar along the named direction with free sides, both by linear elasticity.", "notes": ["The guest and the vacancy have formal charges of one sign, so the pair may not stay together.", "Another saddle on the path lay within 0.15 eV of this one, and could become the highest under strain.", "Another form lay within 0.15 eV of the lowest, and could fall below it under strain.", "At the charge +3: In the search this pair lay above its separated parts at every Fermi level, so it isn't bound, and would last only while they can't move.", "This charge needn't be the stable one at a given Fermi level.", "Without strain, one such path runs only along one line, or any equivalent one, and the search found none as low that spreads further."], "host_crystal": {"space_group": "C2/m", "a_b_c_Å": {"r²SCAN": [12.256, 3.04, 5.809], "HSE06": [12.279, 3.042, 5.808], "PBEsol": [12.279, 3.047, 5.81]}, "β_in_r²SCAN_degrees": 103.8, "volume_per_atom_Å3": {"r²SCAN": 10.51, "HSE06": 10.53, "PBEsol": 10.56}, "bulk_modulus_GPa": {"r²SCAN": 181, "HSE06": 181, "PBEsol": 168}, "elastic_constants_in_r²SCAN_GPa": {"C11": 243, "C12": 126, "C13": 138, "C15": -20, "C22": 355, "C23": 84, "C25": 13, "C33": 355, "C35": 9, "C44": 55, "C46": 19, "C55": 74, "C66": 99}, "band_gap_eV": {"r²SCAN": 3.02, "HSE06": 4.19, "PBEsol": 2.23}, "gap_under_pressure_meV_per_GPa": {"r²SCAN": 45.0, "HSE06": 46.3, "PBEsol": 45.6}}, "lowest_form": {"charge": 3, "net_spin_μB": 0, "structure_in_r²SCAN": {"point_group_within_0.1_Å": "1", "in_words": "One F has 1 Ga at 1.91 Å and 2 Ga at 2.19 to 2.21 Å, and lies on a site of O, which in the perfect crystal has 3 neighbours at a mean 1.91 Å. One Ga lies between the sites, with 3 O at 1.80 to 1.81 Å and 1 O at 2.05 Å. A site of Ga, which in the perfect crystal has 4 neighbours at a mean 1.84 Å, is empty, with 3 O at 1.85 to 1.91 Å from its middle. A site of O, which in the perfect crystal has 4 neighbours at a mean 2.01 Å, is empty, with 3 Ga at 2.21 to 2.32 Å from its middle. The host's other largest moves are O by 0.35 Å.", "nearest_atoms_Å": ["Ga -1.09 0.76 0.34", "F 0.23 -2.25 1.42", "O 0.15 0.74 1.64", "O -1.21 2.29 -0.61", "O -1.23 -0.78 -0.60", "Ga -0.24 -2.26 -0.43", "O -3.15 0.75 0.35", "Ga -0.17 -3.89 2.82", "Ga -0.17 -0.67 2.91", "Ga 3.18 0.74 -0.80", "Ga 1.29 2.41 -3.10", "Ga 1.32 -0.92 -3.14"]}, "Bader_charges_and_volumes_in_r²SCAN": "F -0.79 e and 12.2 Å³; Ga +1.94 e and 8.6 Å³; the perfect host's Ga +1.99 e and 7.7 Å³; the perfect host's O -1.33 e and 12.4 Å³", "elastic_dipole_eV": {"r²SCAN": [3.7, 8.9, 13.3, -0.2, -1.7, 0.0], "HSE06": [5.1, 9.8, 13.8, -0.2, -1.6, 0.0], "PBEsol": [3.5, 8.1, 12.7, -0.2, -1.5, 0.0]}, "relaxation_volume_Å3": {"r²SCAN": 6.8, "HSE06": 7.8, "PBEsol": 6.8}, "relaxation_volume_with_the_Fermi_level_at_the_conduction_band_Å3": {"r²SCAN": 28.5, "HSE06": 30.0, "PBEsol": 28.8}}, "saddle": {"charge": 3, "net_spin_μB": 0, "structure_in_r²SCAN": {"point_group_within_0.1_Å": "-1", "in_words": "One F lies between the sites, with 2 Ga at 2.18 Å. A site of O, which in the perfect crystal has 3 neighbours at a mean 1.91 Å, is empty, with 1 Ga at 2.01 Å and 2 Ga at 2.22 to 2.27 Å from its middle. A second has the same distances. The host's other largest moves are Ga by 0.34 Å and Ga by 0.34 Å.", "nearest_atoms_Å": ["F 0.00 0.00 0.00", "Ga -1.56 -0.68 -1.36", "Ga 1.56 0.68 1.36", "Ga 1.62 2.44 -1.99", "Ga -1.62 -2.44 1.99", "Ga 1.65 -0.97 -2.02", "Ga -1.65 0.97 2.02"]}, "Bader_charges_and_volumes_in_r²SCAN": "F -0.82 e and 14.2 Å³", "elastic_dipole_eV": {"r²SCAN": [-5.5, 11.0, 14.1, 0.4, -5.3, -3.2], "HSE06": [-4.5, 11.9, 15.2, 0.2, -5.1, -3.3], "PBEsol": [-5.3, 10.2, 13.2, 0.4, -4.8, -2.9]}, "relaxation_volume_Å3": {"r²SCAN": 3.8, "HSE06": 4.9, "PBEsol": 3.5}, "relaxation_volume_with_the_Fermi_level_at_the_conduction_band_Å3": {"r²SCAN": 25.4, "HSE06": 27.1, "PBEsol": 25.4}}, "hop": {"largest_moves_between_its_ends": "F by (2.3, 1.4, -1.0) Å, Ga by (-0.3, 0.0, -0.8) Å and Ga by (-0.3, 0.0, -0.8) Å", "barrier_eV": {"r²SCAN": 1.27, "HSE06": 1.35, "PBEsol": 1.24}, "migration_dipole_eV": {"r²SCAN": [-9.3, 2.1, 0.7, 0.4, -3.6, -3.2], "HSE06": [-9.6, 2.1, 1.4, 0.2, -3.6, -3.3], "PBEsol": [-8.9, 2.0, 0.4, 0.4, -3.3, -2.9]}, "migration_volume_Å3": {"r²SCAN": -3.1, "HSE06": -2.9, "PBEsol": -3.4}, "slopes_of_the_barrier": {"meV_per_%_of_biaxial_strain": {"(0 0 1)": {"r²SCAN": 83, "HSE06": 88, "PBEsol": 77}}, "meV_per_%_of_strain_under_uniaxial_stress": {"[1 0 0]": {"r²SCAN": 115, "HSE06": 118, "PBEsol": 108}}}, "classical_rates_with_an_assumed_prefactor_of_1e13_per_s": {"at_400_°C": {"log10_of_hops_per_s": {"r²SCAN": 3.5, "HSE06": 2.9, "PBEsol": 3.7}, "factor_at_1_GPa_of_pressure": {"r²SCAN": 1.4, "HSE06": 1.4, "PBEsol": 1.4}, "range_of_the_methods_in_decades": 0.8}, "at_1000_°C": {"log10_of_hops_per_s": {"r²SCAN": 8.0, "HSE06": 7.7, "PBEsol": 8.1}, "factor_at_1_GPa_of_pressure": {"r²SCAN": 1.2, "HSE06": 1.2, "PBEsol": 1.2}, "range_of_the_methods_in_decades": 0.4}}}, "agreement_of_the_methods": "Each of the defect's volumes and slopes has 3 methods. Of the 7 that aren't close to zero, they agree on every sign, and their range is a median 12% of the largest size.", "series_in_r²SCAN": {"hydrostatic_pressure": {"volume_change_%": [-1.5, 0.0, 1.5], "pressure_GPa": [2.8, 0.0, -2.63], "lowest_form": {"mean_distance_from_F_to_its_1_nearest_Ga_Å": [1.905, 1.91, 1.914], "mean_distance_from_an_empty_site_of_O_to_its_neighbours_less_any_that_has_left_its_site_Å": [2.257, 2.275, 2.293]}, "saddle": {"mean_distance_from_F_to_its_2_nearest_Ga_Å": [2.165, 2.18, 2.194], "mean_distance_from_an_empty_site_of_O_to_its_neighbours_Å": [2.152, 2.166, 2.181]}, "barrier_eV": [1.221, 1.274, 1.326]}, "biaxial_strain_on_(0 0 1)": {"strain_%": [-2.0, -1.0, 0.0, 1.0, 2.0], "stress_GPa": [-6.97, -3.54, 0.0, 3.55, 7.05], "volume_change_per_unit_strain": 1.37, "lowest_form": {"mean_distance_from_F_to_its_1_nearest_Ga_Å": [1.911, 1.911, 1.91, 1.908, 1.906], "mean_distance_from_an_empty_site_of_O_to_its_neighbours_less_any_that_has_left_its_site_Å": [2.239, 2.257, 2.275, 2.292, 2.309]}, "saddle": {"mean_distance_from_F_to_its_2_nearest_Ga_Å": [2.135, 2.157, 2.18, 2.199, 2.214], "mean_distance_from_an_empty_site_of_O_to_its_neighbours_Å": [2.163, 2.163, 2.166, 2.168, 2.171]}, "barrier_eV": [1.132, 1.196, 1.274, 1.361, 1.455]}, "uniaxial_stress_along_[1 0 0]": {"strain_%": [-1.0, 0.0, 1.0], "stress_GPa": [-1.54, 0.0, 1.56], "volume_change_per_unit_strain": 0.38, "lowest_form": {"mean_distance_from_F_to_its_1_nearest_Ga_Å": [1.906, 1.91, 1.914], "mean_distance_from_an_empty_site_of_O_to_its_neighbours_less_any_that_has_left_its_site_Å": [2.27, 2.275, 2.28]}, "saddle": {"mean_distance_from_F_to_its_2_nearest_Ga_Å": [2.161, 2.18, 2.199], "mean_distance_from_an_empty_site_of_O_to_its_neighbours_Å": [2.173, 2.166, 2.16]}, "barrier_eV": [1.161, 1.274, 1.389]}}, "run_times": ["r²SCAN relaxation and search for lower states of the perfect supercell, in the DFT code (170 atoms): 139 s on 8 vCPUs (AMD EPYC).", "r²SCAN relaxation and search for lower states, in the DFT code (169 atoms): 239 s on 8 vCPUs (AMD EPYC).", "r²SCAN relaxations and searches for lower states under strain of the perfect supercell, in the DFT code, 3 runs (170 atoms): 254 to 506 s each on 8 vCPUs (AMD EPYC).", "r²SCAN relaxations and searches for lower states under strain, in the DFT code (169 atoms): 1,704 s on 8 vCPUs (AMD EPYC).", "r²SCAN saddle search and search for lower states, in the DFT code (169 atoms): 1,050 s on 8 vCPUs (AMD EPYC).", "r²SCAN saddle searches and searches for lower states under strain, in the DFT code (169 atoms): 1,948 s on 8 vCPUs (AMD EPYC).", "HSE06 relaxation and search for lower states of the perfect supercell, in the DFT code (170 atoms): 29 s on one H200.", "HSE06 relaxation and search for lower states, in the DFT code (169 atoms): 32 s on one H200.", "HSE06 saddle search and search for lower states, in the DFT code (169 atoms): 35 s on one H200.", "PBEsol relaxation and search for lower states of the perfect supercell, in the DFT code (170 atoms): 99 s on 8 vCPUs (AMD EPYC).", "PBEsol relaxation and search for lower states, in the DFT code (169 atoms): 102 s on 8 vCPUs (AMD EPYC).", "PBEsol saddle search and search for lower states, in the DFT code (169 atoms): 178 s on 8 vCPUs (AMD EPYC)."]}